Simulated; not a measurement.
{"formula": "ZnAl2Te2Se2", "space_group": "P1", "property": "lattice thermal conductivity", "of": {"temperature_K": 600}, "method": {"name": "the phonons' Boltzmann equation with three-phonon, four-phonon and isotope scattering, and wave-like tunnelling between branches, on forces from r²SCAN+rVV10", "program": "The DFT code, phono3py 4.13 and FourPhonon 1.3, with our own scripts for the force constants", "known_error": "In our test of r²SCAN near 300 K on 44 crystals that are bonded in three dimensions, it lay typically 13% above single crystals' measured values and 50% above polycrystals', and one in ten was off by a factor of 2."}, "notes": ["Te and Se are ordered here on sites with like surroundings, over which a real sample may mix them at random. The conductivity is the ordered model's. Scattering by disorder is left out, so the disordered alloy's may be several times lower, above all where it mixes unlike masses.", "The conductivity is a mean over directions, for the perfect lattice as it is at 0 K, whether or not that survives to this temperature.", "The force constants were fitted to the forces in 296 randomly displaced supercells, with Born charges found by perturbation theory with r²SCAN.", "The strongest bonds set the cubic forces' share, which says little of a loosely held atom.", "The carriers' medians are weighted by the heat that each mode carries, and that of the free path needn't be the product of the other two. These medians follow whichever modes still carry the heat, so more scattering can raise them.", "Branches are counted from the lowest at each wavevector.", "The phonons' mesh has 1,859 wavevectors, and a listed mode's share of the heat is that of all its equivalent wavevectors together. The modes nearest Γ also stand for the longer waves that the mesh misses, so their shares, and those of the lowest frequencies, depend on the mesh.", "Tunnelling between branches is in the conductivity, and is left out of the shares of the heat and of the medians.", "An element's sites are numbered in the order in which the structure lists them.", "Wavevectors q are in the reciprocal axes of the conventional cell.", "The values leave out spin–orbit coupling.", "The remaining notes are on the crystal's structure and ground state.", "The gap in r²SCAN+rVV10 is typically 20 to 30% too narrow, by our tests.", "With spin–orbit coupling a gap in r²SCAN+rVV10 is usually too narrow, so it needn't be nearer the real one than the gap without."], "values": {"conductivity_W_per_m_K": 3.5, "conductivity_by_axis_W_per_m_K": {"a": 3.2, "b": 3.4, "c": 3.9}, "principal_conductivities_W_per_m_K": [3.2, 3.3, 4.1], "isotopically_pure_conductivity_W_per_m_K": 3.6, "conductivity_in_100_nm_grains_W_per_m_K": 2.2, "conductivity_by_axis_within_one_100_nm_grain_W_per_m_K": {"a": 2.0, "b": 2.2, "c": 2.5}, "frequency_below_which_heat_is_carried_in_100_nm_grains_cm-1": {"50%": 45, "90%": 89}, "percent_of_heat_by_the_lowest_three_branches_in_100_nm_grains": 80, "lattice_thermal_diffusivity_mm2_per_s": 2.3, "isochoric_heat_capacity_MJ_per_m3_K": 1.5, "heat_carriers": {"median_free_path_nm": 51, "median_speed_km_per_s": 2.2, "median_lifetime_ps": 21, "percent_of_heat_capacity_that_carries_half_the_heat": 1.1}, "frequency_below_which_heat_is_carried_cm-1": {"50%": 38, "90%": 76}, "percent_of_heat_by_frequency_cm-1": {"0 to 10": 2, "10 to 20": 17, "20 to 30": 16, "30 to 40": 20, "40 to 50": 17, "50 to 60": 12, "60 to 70": 4, "70 to 80": 3, "80 to 90": 3, "90 to 100": 2, "over 100": 4}, "percent_of_heat_by_branch": {"1": 36, "2": 30, "3": 22, "4": 2, "5": 2, "6": 2, "7 to 21": 7}, "modes_that_carry_the_most_heat": [{"branch": 1, "at": "q = (0, 1/13, 0)", "equivalent_wavevectors": 2, "frequency_cm-1": 11, "speed_km_per_s": 2.8, "lifetime_ps": 170, "percent_of_heat": 1.6}, {"branch": 3, "at": "q = (0, 1/13, 0)", "equivalent_wavevectors": 2, "frequency_cm-1": 18, "speed_km_per_s": 3.7, "lifetime_ps": 84, "percent_of_heat": 1.4}, {"branch": 1, "at": "q = (1/13, 0, 0)", "equivalent_wavevectors": 2, "frequency_cm-1": 10, "speed_km_per_s": 2.7, "lifetime_ps": 150, "percent_of_heat": 1.3}, {"branch": 1, "at": "q = (1/13, 0, −1/11)", "equivalent_wavevectors": 2, "frequency_cm-1": 10, "speed_km_per_s": 2.1, "lifetime_ps": 200, "percent_of_heat": 1.1}, {"branch": 3, "at": "q = (0, 0, 1/11)", "equivalent_wavevectors": 2, "frequency_cm-1": 20, "speed_km_per_s": 3.9, "lifetime_ps": 61, "percent_of_heat": 1.1}, {"branch": 3, "at": "q = (1/13, 0, 0)", "equivalent_wavevectors": 2, "frequency_cm-1": 20, "speed_km_per_s": 4.0, "lifetime_ps": 57, "percent_of_heat": 1.1}, {"branch": 3, "at": "q = (1/13, 0, −1/11)", "equivalent_wavevectors": 2, "frequency_cm-1": 22, "speed_km_per_s": 4.0, "lifetime_ps": 50, "percent_of_heat": 1.0}, {"branch": 3, "at": "q = (0, 1/13, −1/11)", "equivalent_wavevectors": 2, "frequency_cm-1": 24, "speed_km_per_s": 4.4, "lifetime_ps": 37, "percent_of_heat": 0.9}], "heat_capacity_weighted_anharmonic_linewidth_percent_of_frequency": 2.0, "cubic_forces_at_classical_thermal_displacements_percent_of_harmonic": 26, "four_phonon_percent_of_heat_carrying_phonons_scattering": 14, "tunnelling_percent_of_conductivity": 2}, "structure": {"cell": {"a": 5.733, "b": 5.808, "c": 6.93, "alpha": 113.56, "beta": 114.03, "gamma": 90.07}, "sites": [["Zn", "1a", 0, 0, 0], ["Al", "1a", 0.502, 0.4652, 0.0053], ["Al", "1a", 0.726, 0.2356, 0.5032], ["Te", "1a", 0.1307, 0.6093, 0.7305], ["Te", "1a", 0.8967, 0.8536, 0.275], ["Se", "1a", 0.3724, 0.3689, 0.259], ["Se", "1a", 0.6094, 0.1067, 0.7481]], "relaxed_in": "r²SCAN+rVV10", "starting_structure": "a calculated one from the Open Quantum Materials Database"}, "ground_state": {"method": "r²SCAN+rVV10", "program": "dft", "energy_above_hull_meV_per_atom": 17, "magnetic_order": "none"}, "notes_on_the_results": {"notes": ["The direction of the lowest principal value lies 9° from a.", "The conductivity would be 18% higher without four-phonon scattering, and 1% lower in the relaxation-time approximation.", "Our own correction for the longest sound waves, which phono3py's mesh samples poorly, gives 10% of the conductivity.", "The grains' walls are taken to scatter every phonon. The conductivity in grains includes 0.08 W/(m K) of tunnelling, which was calculated again with the walls' scattering added to the modes' widths. The values by axis within one grain include tunnelling.", "By the fitted force constants, the lowest optical mode at Γ is 72 cm⁻¹, with 54% of its kinetic energy on Te (29% on Te2 and 25% on Te1), 22% on Se (12% on Se2) and 20% on Zn; and the lowest mode of the waves that double the cell, at q = (0, 1/2, 1/2), is 46 cm⁻¹, with 59% of its kinetic energy on Te (31% on Te1 and 28% on Te2), 18% on Se and 14% on Zn. A mode can be low because its atoms are heavy, so these shares needn't show which atom is held most loosely.", "A separate calculation of its harmonic spectrum, by frozen waves, found no imaginary mode at its own wavevectors."]}, "run_times": {"this_property": ["Drawing of randomly displaced supercells: 2 s on 4 vCPUs (AMD EPYC).", "r²SCAN+rVV10 single point, 208 runs: from 7 s (28 atoms, 9 k-points) to 16 s (35 atoms, 2×2×2 k-mesh) on 16 vCPUs (AMD EPYC), summing to 36 min.", "r²SCAN+rVV10 single point, 92 runs: from 12 s (21 atoms, 9 k-points) to 26 s (28 atoms, 2×2×2 k-mesh) on 4 vCPUs (AMD EPYC), summing to 26 min.", "r²SCAN DFPT permittivity and Born charges with their ground state (7 atoms, 96 k-points, 180-point k-mesh for the density and further k-points of its own for the field's response): 61 s on 16 vCPUs (AMD EPYC).", "phono3py and FourPhonon, phonon Boltzmann transport with three-phonon scattering and randomly sampled four-phonon processes, after a fit of force constants to given forces (7 atoms, 1,859 three-phonon q-points): 13 min on 16 vCPUs (AMD EPYC).", "Together these used 15 vCPU-hours."]}}